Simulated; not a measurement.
{"formula": "Y3Zn2Al", "space_group": "P4/mmm", "property": "relaxed structure and formation energy", "method": {"name": "r²SCAN", "program": "dft", "known_error": "On alloys and other crystals with few anions or none in our tests, it missed measured formation enthalpies by 0.05 eV per atom and volumes by 1.5% on average. Its competing phases and elements may have used any of our builds. Put on one zero, their energies agreed within 0.13 meV per atom in nine of ten, but about one magnetic run in fifty ended in another state."}, "notes": ["A learned potential took the relaxation's first steps, and DFT finished it. No distortion of lower symmetry was looked for, except any that an order of spins or orbitals brings, so the crystal may be unstable against one.", "The hull is built from a list of measured and predicted phases of these elements, in the same method. Most of those were relaxed by a learned potential and then loosely by DFT, which in a few left the potential's cell as it was.", "In our tests the cohesive energies of 22 transition metals missed by 0.4 eV per atom on average, and a compound carries its elements' errors in proportion.", "The states at the Fermi level are averaged over about 0.1 eV.", "A label such as Y1 counts that element's sites, in the structure's order.", "The formation energy is relative to hcp Y (ferromagnetic in r²SCAN, unlike the real metal; the moments lower that metal by about 40 meV per Y atom), hcp Zn and fcc Al."], "structure": {"cell": {"a": 3.559, "c": 10.846}, "sites": [["Y", "1a", 0, 0, 0], ["Y", "2g", 0, 0, 0.328], ["Zn", "2h", 0.5, 0.5, 0.163], ["Al", "1d", 0.5, 0.5, 0.5]], "relaxed_in": "r²SCAN", "before_relaxation": {"source": "a calculated one from the Alexandria database", "space_group": "P4/mmm", "cell": {"a": 3.577, "c": 10.863}, "sites": [["Y", "1a", 0, 0, 0], ["Y", "2g", 0, 0, 0.3287], ["Zn", "2h", 0.5, 0.5, 0.1632], ["Al", "1d", 0.5, 0.5, 0.5]]}}, "values": {"formation_energy_eV_per_atom": -0.411, "energy_above_hull_meV_per_atom": 6, "cohesive_energy_eV_per_atom": 3.56, "band_gap_eV": 0.0, "states_at_fermi_level_per_eV_per_atom": 0.72, "unenhanced_sommerfeld_coefficient_mJ_per_K2_per_mol_of_atoms": 1.71, "density_g_per_cm3": 5.13, "volume_Å3_per_atom": 22.9, "magnetic_order": "none", "dimensions_of_bonding": 3, "is_polar": false, "nearest_neighbours_Å": {"Y–Zn": 3.08, "Y–Al": 3.13}, "neighbours": {"Y1": "8 Zn at 3.08 Å and 6 Y at 3.56 Å", "Y2": "4 Zn at 3.09 Å, 4 Al at 3.13 Å and 5 Y at 3.56 Å", "Zn": "8 Y (4 at 3.08 and 4 at 3.09 Å)", "Al": "8 Y at 3.13 Å"}, "shortest_distances_of_other_pairs_Å": {"Zn–Zn": 3.54, "Al–Al": 3.56, "Zn–Al": 3.66}, "lowest_mixture_of_other_formulas": [{"formula": "YZn", "space_group": "Pm-3m", "share_of_atoms": 0.667, "formation_energy_eV_per_atom": -0.386}, {"formula": "YAl", "space_group": "Pbcm", "share_of_atoms": 0.333, "formation_energy_eV_per_atom": -0.479, "structure_is_by_analogy": true}], "energy_above_that_mixture_meV_per_atom": 6}, "notes_on_the_results": {"notes": ["Another structure of this formula, one from Alexandria in space group P-3m1, lies 1 meV per atom below the crystal, which counts as a tie, and has nearly the same volume.", "No lower state came from starting with parallel or opposed spins."]}, "run_times": {"relaxation_and_ground_state": ["The learned potential PET-MAD, first guess at the structure, which DFT may not use (6 atoms): 10 s on 4 vCPUs (Intel Xeon).", "r²SCAN single point, 11 runs: from 11 s (6 atoms, 324 k-points, light settings) to 36 s (12 atoms, 162 k-points, spin-polarised, light settings) on 4 vCPUs (Intel Xeon), summing to 3.8 min.", "r²SCAN single point (12 atoms, 192 k-points, spin-polarised, light settings): 12 s on 16 vCPUs (AMD EPYC).", "r²SCAN relaxation (6 atoms, 288 k-points, 4 steps): 21 s on 4 vCPUs (Intel Xeon).", "r²SCAN single point with band energies (6 atoms, 324 k-points, bands at 170 k-points): 8 s on 4 vCPUs (AMD EPYC).", "Together these used 21 vCPU-minutes."]}}